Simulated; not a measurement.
{"series": "Quadrupole couplings: pairs of H in oxygen vacancies in amorphous In–Ga–Zn oxide (In:Ga:Zn = 2:1:2)", "what_changes": "the site", "about": "These values are gathered from the members' own records, and the series may have further members that aren't given here. A pair of members is compared in the methods that have both. The methods disagree on it if two put it in opposite orders, each by more than any stated margin, and it's otherwise too close to tell if one is within that margin. Signs are counted likewise. A percentage is null where the mean size is within the margin. Agreement between methods doesn't show that they're right.", "quantities": [{"quantity": "the size of ²H's C_Q at an H on metal at charge 0, in MHz", "methods_and_checks": ["Plane-wave PAW DFT in VASP 6.6.1, with the potentials In_d, Ga_d_GW, Zn, O and H, at 450 eV, in a periodic amorphous cell of about 72 metal atoms, made self-consistent at the one k-point (¼, ¼, ¼). Each run begins with a rough one in PBEsol, which in a charged cell gives a BRMIX warning, as it starts from neutral atoms. Every run is a single point at a structure that r²SCAN relaxed in our DFT code, in a cell that a learned potential had quenched. A defect's structure is a minimum from a search about one site. It needn't be the lowest there, nor its charge the stable one. The cell has one defect for about 100 O, and a uniform background cancels any charge. Its O are matched to the perfect film's by the least movement, which also names any vacant site, and a distance from the defect is from the nearest of that site and its H. r²SCAN and LAK are meta-GGAs, and HSE06 is a screened hybrid. A quadrupole coupling, as NMR sees it, is C_Q = eQV_zz/h, where V_zz is the largest principal value in size of the electric field gradient at the nucleus, with the atoms at rest and no spin. η is that tensor's asymmetry, from 0 to 1, and near 1 the sign of C_Q means little. Q is 2.85783 for ²H, −25.58 for ¹⁷O, 772 for ¹¹⁵In, 107 for ⁷¹Ga and 122 for ⁶⁷Zn, in mb (Pyykkö, Mol. Phys. 116, 1328, 2018), the last good to 8%. The cores are frozen, so their polarisation is left out. The atoms described are any H, any hydroxyl's O, the nearest metal to any H on metal and, where electrons are trapped, the nearby metal or pair of metals whose spheres gain most s electrons in r²SCAN. Beside an H, those must also match the metals that hold the electrons in our DFT code. If that leaves no O or no metal, the most changed one is added, which is that within 4 Å whose 1s level the defect moves most, up or down. In, Ga and Zn count as bonded to O within 2.65, 2.35 and 2.5 Å, and to H within 2.45, 2.2 and 2.25, and H to O within 1.3. Against PySCF's r²SCAN with all electrons in 11 small molecules, the gradients at In, Ga and Zn were on average 10 to 12% too small with the usual potentials, and 2 to 4% with semicore ones, which free the next s and p shells. With either they were about 4% too small at O, and 3% too large at H. In four cells of amorphous InGaZnO₄, semicore potentials raised In's by 10%, Ga's by 9% and Zn's by 4%. No value here is corrected for that. In five defects' cells with the usual potentials, a cutoff of 600 eV or four k-points moved an element's in r²SCAN by under 1% on average. No larger cell was tried, and no second code has repeated a film. Against seven measured couplings of Zn, Ga and O in crystalline oxides and hydroxides, r²SCAN's median miss was 20%, which misses our bar of 15%, LAK's 20% and HSE06's 18%. r²SCAN's were 20 to 26% too small at three Ga, 43% at the one Zn, and up to 17% too large at three O. With semicore potentials, which we tried afterwards, its median miss was 18%. We found none at In or H, or in a film."], "members": [{"member": "cell 1, site 81, H 160 (Zn2)", "note": "Its form leaves a lasting rearrangement of the film.", "r²SCAN": 0.058, "LAK": 0.059, "HSE06": 0.059}, {"member": "cell 1, site 81, H 161 (In)", "note": "Its form leaves a lasting rearrangement of the film.", "r²SCAN": 0.059, "LAK": 0.062, "HSE06": 0.059}, {"member": "cell 2, site 93, H 160 (InZn)", "note": "Its form leaves a lasting rearrangement of the film.", "r²SCAN": 0.07, "LAK": 0.072, "HSE06": 0.071}, {"member": "cell 2, site 93, H 161 (GaZn)", "note": "Its form leaves a lasting rearrangement of the film.", "r²SCAN": 0.081, "LAK": 0.083, "HSE06": 0.084}, {"member": "cell 3, site 116, H 160 (In2)", "r²SCAN": 0.074, "LAK": 0.077, "HSE06": 0.077}, {"member": "cell 3, site 116, H 161 (Ga)", "r²SCAN": 0.087, "LAK": 0.09, "HSE06": 0.087}, {"member": "cell 4, site 117, H 160 (In2)", "r²SCAN": 0.064, "LAK": 0.066, "HSE06": 0.066}, {"member": "cell 4, site 117, H 161 (In2)", "r²SCAN": 0.027, "LAK": 0.028, "HSE06": 0.028}, {"member": "cell 5, site 157, H 160 (In2)", "r²SCAN": 0.06, "LAK": 0.063, "HSE06": 0.062}, {"member": "cell 5, site 157, H 161 (InGaZn)", "r²SCAN": 0.061, "LAK": 0.063, "HSE06": 0.063}, {"member": "cell 6, site 87, H 160 (In2Zn)", "r²SCAN": 0.058, "LAK": 0.061, "HSE06": 0.06}, {"member": "cell 6, site 87, H 161 (In2)", "r²SCAN": 0.05, "LAK": 0.052, "HSE06": 0.052}, {"member": "cell 7, site 105, H 160 (InZn)", "note": "Its form leaves a lasting rearrangement of the film.", "r²SCAN": 0.036, "LAK": 0.038, "HSE06": 0.037}, {"member": "cell 7, site 105, H 161 (Zn2)", "note": "Its form leaves a lasting rearrangement of the film.", "r²SCAN": 0.058, "LAK": 0.059, "HSE06": 0.059}], "agreement": {"margin": 0.002, "all methods": {"on_each_member's_sign": {"agree": 14, "disagree": 0}, "on_each_pair's_order": {"agree": 78, "disagree": 0, "too_close_to_tell": 13}}, "LAK against r²SCAN": {"on_each_member's_sign": {"agree": 14, "disagree": 0}, "on_each_pair's_order": {"agree": 78, "disagree": 0, "too_close_to_tell": 13}, "mean_difference": 0.00214, "mean_absolute_difference_as_percent_of_the_mean_size": 3.6, "mean_absolute_difference_in_changes_between_members_as_percent_of_their_mean_size": 4.8}, "HSE06 against r²SCAN": {"on_each_member's_sign": {"agree": 14, "disagree": 0}, "on_each_pair's_order": {"agree": 79, "disagree": 0, "too_close_to_tell": 12}, "mean_difference": 0.0015, "mean_absolute_difference_as_percent_of_the_mean_size": 2.5, "mean_absolute_difference_in_changes_between_members_as_percent_of_their_mean_size": 6.0}}}, {"quantity": "the size of ²H's C_Q at an H on metal at charge +2, in MHz", "methods_and_checks": ["Plane-wave PAW DFT in VASP 6.6.1, with the potentials In_d, Ga_d_GW, Zn, O and H, at 450 eV, in a periodic amorphous cell of about 72 metal atoms, made self-consistent at the one k-point (¼, ¼, ¼). Each run begins with a rough one in PBEsol, which in a charged cell gives a BRMIX warning, as it starts from neutral atoms. Every run is a single point at a structure that r²SCAN relaxed in our DFT code, in a cell that a learned potential had quenched. A defect's structure is a minimum from a search about one site. It needn't be the lowest there, nor its charge the stable one. The cell has one defect for about 100 O, and a uniform background cancels any charge. Its O are matched to the perfect film's by the least movement, which also names any vacant site, and a distance from the defect is from the nearest of that site and its H. r²SCAN and LAK are meta-GGAs, and HSE06 is a screened hybrid. A quadrupole coupling, as NMR sees it, is C_Q = eQV_zz/h, where V_zz is the largest principal value in size of the electric field gradient at the nucleus, with the atoms at rest and no spin. η is that tensor's asymmetry, from 0 to 1, and near 1 the sign of C_Q means little. Q is 2.85783 for ²H, −25.58 for ¹⁷O, 772 for ¹¹⁵In, 107 for ⁷¹Ga and 122 for ⁶⁷Zn, in mb (Pyykkö, Mol. Phys. 116, 1328, 2018), the last good to 8%. The cores are frozen, so their polarisation is left out. The atoms described are any H, any hydroxyl's O, the nearest metal to any H on metal and, where electrons are trapped, the nearby metal or pair of metals whose spheres gain most s electrons in r²SCAN. Beside an H, those must also match the metals that hold the electrons in our DFT code. If that leaves no O or no metal, the most changed one is added, which is that within 4 Å whose 1s level the defect moves most, up or down. In, Ga and Zn count as bonded to O within 2.65, 2.35 and 2.5 Å, and to H within 2.45, 2.2 and 2.25, and H to O within 1.3. Against PySCF's r²SCAN with all electrons in 11 small molecules, the gradients at In, Ga and Zn were on average 10 to 12% too small with the usual potentials, and 2 to 4% with semicore ones, which free the next s and p shells. With either they were about 4% too small at O, and 3% too large at H. In four cells of amorphous InGaZnO₄, semicore potentials raised In's by 10%, Ga's by 9% and Zn's by 4%. No value here is corrected for that. In five defects' cells with the usual potentials, a cutoff of 600 eV or four k-points moved an element's in r²SCAN by under 1% on average. No larger cell was tried, and no second code has repeated a film. Against seven measured couplings of Zn, Ga and O in crystalline oxides and hydroxides, r²SCAN's median miss was 20%, which misses our bar of 15%, LAK's 20% and HSE06's 18%. r²SCAN's were 20 to 26% too small at three Ga, 43% at the one Zn, and up to 17% too large at three O. With semicore potentials, which we tried afterwards, its median miss was 18%. We found none at In or H, or in a film."], "members": [{"member": "cell 1, site 81, H 160 (Zn2)", "r²SCAN": 0.039, "LAK": 0.04, "HSE06": 0.041}, {"member": "cell 2, site 93, H 160 (InZn)", "r²SCAN": 0.063, "LAK": 0.065, "HSE06": 0.064}, {"member": "cell 3, site 116, H 160 (InGa)", "r²SCAN": 0.073, "LAK": 0.076, "HSE06": 0.073}, {"member": "cell 4, site 117, H 160 (In2)", "note": "Its form relaxes to another structure in HSE06.", "r²SCAN": 0.029, "LAK": 0.031, "HSE06": 0.031}, {"member": "cell 5, site 157, H 160 (InGa)", "r²SCAN": 0.075, "LAK": 0.078, "HSE06": 0.076}, {"member": "cell 6, site 87, H 160 (InZn)", "r²SCAN": 0.051, "LAK": 0.053, "HSE06": 0.053}, {"member": "cell 7, site 105, H 160 (In)", "note": "Its form leaves a lasting rearrangement of the film. Its form relaxes to another structure in HSE06.", "r²SCAN": 0.055, "LAK": 0.057, "HSE06": 0.055}], "agreement": {"margin": 0.002, "all methods": {"on_each_member's_sign": {"agree": 7, "disagree": 0}, "on_each_pair's_order": {"agree": 19, "disagree": 0, "too_close_to_tell": 2}}, "LAK against r²SCAN": {"on_each_member's_sign": {"agree": 7, "disagree": 0}, "on_each_pair's_order": {"agree": 20, "disagree": 0, "too_close_to_tell": 1}, "mean_difference": 0.00214, "mean_absolute_difference_as_percent_of_the_mean_size": 3.9, "mean_absolute_difference_in_changes_between_members_as_percent_of_their_mean_size": 3.7}, "HSE06 against r²SCAN": {"on_each_member's_sign": {"agree": 7, "disagree": 0}, "on_each_pair's_order": {"agree": 19, "disagree": 0, "too_close_to_tell": 2}, "mean_difference": 0.00114, "mean_absolute_difference_as_percent_of_the_mean_size": 2.1, "mean_absolute_difference_in_changes_between_members_as_percent_of_their_mean_size": 5.0}}}, {"quantity": "the size of ²H's C_Q at a hydroxyl's H at charge +2, in MHz", "methods_and_checks": ["Plane-wave PAW DFT in VASP 6.6.1, with the potentials In_d, Ga_d_GW, Zn, O and H, at 450 eV, in a periodic amorphous cell of about 72 metal atoms, made self-consistent at the one k-point (¼, ¼, ¼). Each run begins with a rough one in PBEsol, which in a charged cell gives a BRMIX warning, as it starts from neutral atoms. Every run is a single point at a structure that r²SCAN relaxed in our DFT code, in a cell that a learned potential had quenched. A defect's structure is a minimum from a search about one site. It needn't be the lowest there, nor its charge the stable one. The cell has one defect for about 100 O, and a uniform background cancels any charge. Its O are matched to the perfect film's by the least movement, which also names any vacant site, and a distance from the defect is from the nearest of that site and its H. r²SCAN and LAK are meta-GGAs, and HSE06 is a screened hybrid. A quadrupole coupling, as NMR sees it, is C_Q = eQV_zz/h, where V_zz is the largest principal value in size of the electric field gradient at the nucleus, with the atoms at rest and no spin. η is that tensor's asymmetry, from 0 to 1, and near 1 the sign of C_Q means little. Q is 2.85783 for ²H, −25.58 for ¹⁷O, 772 for ¹¹⁵In, 107 for ⁷¹Ga and 122 for ⁶⁷Zn, in mb (Pyykkö, Mol. Phys. 116, 1328, 2018), the last good to 8%. The cores are frozen, so their polarisation is left out. The atoms described are any H, any hydroxyl's O, the nearest metal to any H on metal and, where electrons are trapped, the nearby metal or pair of metals whose spheres gain most s electrons in r²SCAN. Beside an H, those must also match the metals that hold the electrons in our DFT code. If that leaves no O or no metal, the most changed one is added, which is that within 4 Å whose 1s level the defect moves most, up or down. In, Ga and Zn count as bonded to O within 2.65, 2.35 and 2.5 Å, and to H within 2.45, 2.2 and 2.25, and H to O within 1.3. Against PySCF's r²SCAN with all electrons in 11 small molecules, the gradients at In, Ga and Zn were on average 10 to 12% too small with the usual potentials, and 2 to 4% with semicore ones, which free the next s and p shells. With either they were about 4% too small at O, and 3% too large at H. In four cells of amorphous InGaZnO₄, semicore potentials raised In's by 10%, Ga's by 9% and Zn's by 4%. No value here is corrected for that. In five defects' cells with the usual potentials, a cutoff of 600 eV or four k-points moved an element's in r²SCAN by under 1% on average. No larger cell was tried, and no second code has repeated a film. Against seven measured couplings of Zn, Ga and O in crystalline oxides and hydroxides, r²SCAN's median miss was 20%, which misses our bar of 15%, LAK's 20% and HSE06's 18%. r²SCAN's were 20 to 26% too small at three Ga, 43% at the one Zn, and up to 17% too large at three O. With semicore potentials, which we tried afterwards, its median miss was 18%. We found none at In or H, or in a film."], "members": [{"member": "cell 1, site 81, H 161 (In2Zn)", "r²SCAN": 0.235, "LAK": 0.234, "HSE06": 0.236}, {"member": "cell 2, site 93, H 161 (InGaZn)", "r²SCAN": 0.153, "LAK": 0.149, "HSE06": 0.153}, {"member": "cell 3, site 116, H 161 (InZn2)", "r²SCAN": 0.215, "LAK": 0.213, "HSE06": 0.215}, {"member": "cell 4, site 117, H 161 (In2Zn)", "note": "Its form relaxes to another structure in HSE06.", "r²SCAN": 0.183, "LAK": 0.18, "HSE06": 0.183}, {"member": "cell 5, site 157, H 161 (InGa)", "r²SCAN": 0.22, "LAK": 0.219, "HSE06": 0.22}, {"member": "cell 6, site 87, H 161 (InZn)", "r²SCAN": 0.274, "LAK": 0.274, "HSE06": 0.275}, {"member": "cell 7, site 105, H 161 (InZn)", "note": "Its form leaves a lasting rearrangement of the film. Its form relaxes to another structure in HSE06.", "r²SCAN": 0.27, "LAK": 0.27, "HSE06": 0.272}], "agreement": {"margin": 0.002, "all methods": {"on_each_member's_sign": {"agree": 7, "disagree": 0}, "on_each_pair's_order": {"agree": 21, "disagree": 0}}, "LAK against r²SCAN": {"on_each_member's_sign": {"agree": 7, "disagree": 0}, "on_each_pair's_order": {"agree": 21, "disagree": 0}, "mean_difference": -0.00157, "mean_absolute_difference_as_percent_of_the_mean_size": 0.7, "mean_absolute_difference_in_changes_between_members_as_percent_of_their_mean_size": 3.4}, "HSE06 against r²SCAN": {"on_each_member's_sign": {"agree": 7, "disagree": 0}, "on_each_pair's_order": {"agree": 21, "disagree": 0}, "mean_difference": 0.000571, "mean_absolute_difference_as_percent_of_the_mean_size": 0.3, "mean_absolute_difference_in_changes_between_members_as_percent_of_their_mean_size": 1.6}}}, {"quantity": "the size of ¹¹⁵In's C_Q at the nearest metal to an H on metal at charge 0, in MHz", "methods_and_checks": ["Plane-wave PAW DFT in VASP 6.6.1, with the potentials In_d, Ga_d_GW, Zn, O and H, at 450 eV, in a periodic amorphous cell of about 72 metal atoms, made self-consistent at the one k-point (¼, ¼, ¼). Each run begins with a rough one in PBEsol, which in a charged cell gives a BRMIX warning, as it starts from neutral atoms. Every run is a single point at a structure that r²SCAN relaxed in our DFT code, in a cell that a learned potential had quenched. A defect's structure is a minimum from a search about one site. It needn't be the lowest there, nor its charge the stable one. The cell has one defect for about 100 O, and a uniform background cancels any charge. Its O are matched to the perfect film's by the least movement, which also names any vacant site, and a distance from the defect is from the nearest of that site and its H. r²SCAN and LAK are meta-GGAs, and HSE06 is a screened hybrid. A quadrupole coupling, as NMR sees it, is C_Q = eQV_zz/h, where V_zz is the largest principal value in size of the electric field gradient at the nucleus, with the atoms at rest and no spin. η is that tensor's asymmetry, from 0 to 1, and near 1 the sign of C_Q means little. Q is 2.85783 for ²H, −25.58 for ¹⁷O, 772 for ¹¹⁵In, 107 for ⁷¹Ga and 122 for ⁶⁷Zn, in mb (Pyykkö, Mol. Phys. 116, 1328, 2018), the last good to 8%. The cores are frozen, so their polarisation is left out. The atoms described are any H, any hydroxyl's O, the nearest metal to any H on metal and, where electrons are trapped, the nearby metal or pair of metals whose spheres gain most s electrons in r²SCAN. Beside an H, those must also match the metals that hold the electrons in our DFT code. If that leaves no O or no metal, the most changed one is added, which is that within 4 Å whose 1s level the defect moves most, up or down. In, Ga and Zn count as bonded to O within 2.65, 2.35 and 2.5 Å, and to H within 2.45, 2.2 and 2.25, and H to O within 1.3. Against PySCF's r²SCAN with all electrons in 11 small molecules, the gradients at In, Ga and Zn were on average 10 to 12% too small with the usual potentials, and 2 to 4% with semicore ones, which free the next s and p shells. With either they were about 4% too small at O, and 3% too large at H. In four cells of amorphous InGaZnO₄, semicore potentials raised In's by 10%, Ga's by 9% and Zn's by 4%. No value here is corrected for that. In five defects' cells with the usual potentials, a cutoff of 600 eV or four k-points moved an element's in r²SCAN by under 1% on average. No larger cell was tried, and no second code has repeated a film. Against seven measured couplings of Zn, Ga and O in crystalline oxides and hydroxides, r²SCAN's median miss was 20%, which misses our bar of 15%, LAK's 20% and HSE06's 18%. r²SCAN's were 20 to 26% too small at three Ga, 43% at the one Zn, and up to 17% too large at three O. With semicore potentials, which we tried afterwards, its median miss was 18%. We found none at In or H, or in a film."], "members": [{"member": "cell 1, site 81, In 22 (4 O and 1 H)", "note": "Its form leaves a lasting rearrangement of the film.", "r²SCAN": 471.0, "LAK": 465.0, "HSE06": 493.0}, {"member": "cell 3, site 116, In 21 (4 O and 1 H)", "r²SCAN": 228.0, "LAK": 227.0, "HSE06": 235.0}, {"member": "cell 4, site 117, In 0 (5 O and 1 H)", "r²SCAN": 113.0, "LAK": 113.0, "HSE06": 122.0}, {"member": "cell 4, site 117, In 18 (4 O and 2 H)", "r²SCAN": 216.0, "LAK": 216.0, "HSE06": 229.0}, {"member": "cell 5, site 157, In 12 (4 O and 2 H)", "r²SCAN": 388.0, "LAK": 386.0, "HSE06": 407.0}, {"member": "cell 6, site 87, In 0 (4 O and 2 H)", "r²SCAN": 171.0, "LAK": 171.0, "HSE06": 177.0}, {"member": "cell 7, site 105, In 3 (5 O and 1 H)", "note": "Its form leaves a lasting rearrangement of the film.", "r²SCAN": 386.0, "LAK": 385.0, "HSE06": 410.0}], "agreement": {"margin": 2.0, "all methods": {"on_each_member's_sign": {"agree": 7, "disagree": 0}, "on_each_pair's_order": {"agree": 20, "disagree": 0, "too_close_to_tell": 1}}, "LAK against r²SCAN": {"on_each_member's_sign": {"agree": 7, "disagree": 0}, "on_each_pair's_order": {"agree": 20, "disagree": 0, "too_close_to_tell": 1}, "mean_difference": -1.43, "mean_absolute_difference_as_percent_of_the_mean_size": 0.5, "mean_absolute_difference_in_changes_between_members_as_percent_of_their_mean_size": 1.4}, "HSE06 against r²SCAN": {"on_each_member's_sign": {"agree": 7, "disagree": 0}, "on_each_pair's_order": {"agree": 20, "disagree": 0, "too_close_to_tell": 1}, "mean_difference": 14.3, "mean_absolute_difference_as_percent_of_the_mean_size": 5.1, "mean_absolute_difference_in_changes_between_members_as_percent_of_their_mean_size": 5.6}}}, {"quantity": "the size of ¹⁷O's C_Q at the most changed O within 4 Å at charge 0, in MHz", "methods_and_checks": ["Plane-wave PAW DFT in VASP 6.6.1, with the potentials In_d, Ga_d_GW, Zn, O and H, at 450 eV, in a periodic amorphous cell of about 72 metal atoms, made self-consistent at the one k-point (¼, ¼, ¼). Each run begins with a rough one in PBEsol, which in a charged cell gives a BRMIX warning, as it starts from neutral atoms. Every run is a single point at a structure that r²SCAN relaxed in our DFT code, in a cell that a learned potential had quenched. A defect's structure is a minimum from a search about one site. It needn't be the lowest there, nor its charge the stable one. The cell has one defect for about 100 O, and a uniform background cancels any charge. Its O are matched to the perfect film's by the least movement, which also names any vacant site, and a distance from the defect is from the nearest of that site and its H. r²SCAN and LAK are meta-GGAs, and HSE06 is a screened hybrid. A quadrupole coupling, as NMR sees it, is C_Q = eQV_zz/h, where V_zz is the largest principal value in size of the electric field gradient at the nucleus, with the atoms at rest and no spin. η is that tensor's asymmetry, from 0 to 1, and near 1 the sign of C_Q means little. Q is 2.85783 for ²H, −25.58 for ¹⁷O, 772 for ¹¹⁵In, 107 for ⁷¹Ga and 122 for ⁶⁷Zn, in mb (Pyykkö, Mol. Phys. 116, 1328, 2018), the last good to 8%. The cores are frozen, so their polarisation is left out. The atoms described are any H, any hydroxyl's O, the nearest metal to any H on metal and, where electrons are trapped, the nearby metal or pair of metals whose spheres gain most s electrons in r²SCAN. Beside an H, those must also match the metals that hold the electrons in our DFT code. If that leaves no O or no metal, the most changed one is added, which is that within 4 Å whose 1s level the defect moves most, up or down. In, Ga and Zn count as bonded to O within 2.65, 2.35 and 2.5 Å, and to H within 2.45, 2.2 and 2.25, and H to O within 1.3. Against PySCF's r²SCAN with all electrons in 11 small molecules, the gradients at In, Ga and Zn were on average 10 to 12% too small with the usual potentials, and 2 to 4% with semicore ones, which free the next s and p shells. With either they were about 4% too small at O, and 3% too large at H. In four cells of amorphous InGaZnO₄, semicore potentials raised In's by 10%, Ga's by 9% and Zn's by 4%. No value here is corrected for that. In five defects' cells with the usual potentials, a cutoff of 600 eV or four k-points moved an element's in r²SCAN by under 1% on average. No larger cell was tried, and no second code has repeated a film. Against seven measured couplings of Zn, Ga and O in crystalline oxides and hydroxides, r²SCAN's median miss was 20%, which misses our bar of 15%, LAK's 20% and HSE06's 18%. r²SCAN's were 20 to 26% too small at three Ga, 43% at the one Zn, and up to 17% too large at three O. With semicore potentials, which we tried afterwards, its median miss was 18%. We found none at In or H, or in a film."], "members": [{"member": "cell 1, site 81, O 113 (GaZn3)", "note": "Its form leaves a lasting rearrangement of the film.", "r²SCAN": 2.49, "LAK": 2.38, "HSE06": 2.59}, {"member": "cell 2, site 93, O 74 (In2GaZn)", "note": "Its form leaves a lasting rearrangement of the film.", "r²SCAN": 2.93, "LAK": 2.8, "HSE06": 2.95}, {"member": "cell 3, site 116, O 73 (InGaZn2)", "r²SCAN": 3.42, "LAK": 3.15, "HSE06": 3.61}, {"member": "cell 4, site 117, O 144 (In3)", "r²SCAN": 3.69, "LAK": 3.33, "HSE06": 3.95}, {"member": "cell 5, site 157, O 103 (In2GaZn)", "r²SCAN": 2.23, "LAK": 2.14, "HSE06": 2.25}, {"member": "cell 6, site 87, O 137 (In3Zn)", "r²SCAN": 3.15, "LAK": 2.92, "HSE06": 3.32}, {"member": "cell 7, site 105, O 143 (InGaZn2)", "note": "Its form leaves a lasting rearrangement of the film.", "r²SCAN": 3.08, "LAK": 2.85, "HSE06": 3.25}], "agreement": {"margin": 0.02, "all methods": {"on_each_member's_sign": {"agree": 7, "disagree": 0}, "on_each_pair's_order": {"agree": 21, "disagree": 0}}, "LAK against r²SCAN": {"on_each_member's_sign": {"agree": 7, "disagree": 0}, "on_each_pair's_order": {"agree": 21, "disagree": 0}, "mean_difference": -0.203, "mean_absolute_difference_as_percent_of_the_mean_size": 6.8, "mean_absolute_difference_in_changes_between_members_as_percent_of_their_mean_size": 19.0}, "HSE06 against r²SCAN": {"on_each_member's_sign": {"agree": 7, "disagree": 0}, "on_each_pair's_order": {"agree": 21, "disagree": 0}, "mean_difference": 0.133, "mean_absolute_difference_as_percent_of_the_mean_size": 4.4, "mean_absolute_difference_in_changes_between_members_as_percent_of_their_mean_size": 17.5}}}, {"quantity": "the size of ¹⁷O's C_Q at a hydroxyl's O at charge +2, in MHz", "methods_and_checks": ["Plane-wave PAW DFT in VASP 6.6.1, with the potentials In_d, Ga_d_GW, Zn, O and H, at 450 eV, in a periodic amorphous cell of about 72 metal atoms, made self-consistent at the one k-point (¼, ¼, ¼). Each run begins with a rough one in PBEsol, which in a charged cell gives a BRMIX warning, as it starts from neutral atoms. Every run is a single point at a structure that r²SCAN relaxed in our DFT code, in a cell that a learned potential had quenched. A defect's structure is a minimum from a search about one site. It needn't be the lowest there, nor its charge the stable one. The cell has one defect for about 100 O, and a uniform background cancels any charge. Its O are matched to the perfect film's by the least movement, which also names any vacant site, and a distance from the defect is from the nearest of that site and its H. r²SCAN and LAK are meta-GGAs, and HSE06 is a screened hybrid. A quadrupole coupling, as NMR sees it, is C_Q = eQV_zz/h, where V_zz is the largest principal value in size of the electric field gradient at the nucleus, with the atoms at rest and no spin. η is that tensor's asymmetry, from 0 to 1, and near 1 the sign of C_Q means little. Q is 2.85783 for ²H, −25.58 for ¹⁷O, 772 for ¹¹⁵In, 107 for ⁷¹Ga and 122 for ⁶⁷Zn, in mb (Pyykkö, Mol. Phys. 116, 1328, 2018), the last good to 8%. The cores are frozen, so their polarisation is left out. The atoms described are any H, any hydroxyl's O, the nearest metal to any H on metal and, where electrons are trapped, the nearby metal or pair of metals whose spheres gain most s electrons in r²SCAN. Beside an H, those must also match the metals that hold the electrons in our DFT code. If that leaves no O or no metal, the most changed one is added, which is that within 4 Å whose 1s level the defect moves most, up or down. In, Ga and Zn count as bonded to O within 2.65, 2.35 and 2.5 Å, and to H within 2.45, 2.2 and 2.25, and H to O within 1.3. Against PySCF's r²SCAN with all electrons in 11 small molecules, the gradients at In, Ga and Zn were on average 10 to 12% too small with the usual potentials, and 2 to 4% with semicore ones, which free the next s and p shells. With either they were about 4% too small at O, and 3% too large at H. In four cells of amorphous InGaZnO₄, semicore potentials raised In's by 10%, Ga's by 9% and Zn's by 4%. No value here is corrected for that. In five defects' cells with the usual potentials, a cutoff of 600 eV or four k-points moved an element's in r²SCAN by under 1% on average. No larger cell was tried, and no second code has repeated a film. Against seven measured couplings of Zn, Ga and O in crystalline oxides and hydroxides, r²SCAN's median miss was 20%, which misses our bar of 15%, LAK's 20% and HSE06's 18%. r²SCAN's were 20 to 26% too small at three Ga, 43% at the one Zn, and up to 17% too large at three O. With semicore potentials, which we tried afterwards, its median miss was 18%. We found none at In or H, or in a film."], "members": [{"member": "cell 1, site 81, O 126 (In2Zn)", "r²SCAN": 4.69, "LAK": 4.94, "HSE06": 4.75}, {"member": "cell 2, site 93, O 83 (InGaZn)", "r²SCAN": 3.42, "LAK": 3.58, "HSE06": 3.47}, {"member": "cell 3, site 116, O 144 (InZn2)", "r²SCAN": 4.97, "LAK": 5.28, "HSE06": 5.09}, {"member": "cell 4, site 117, O 155 (In2Zn)", "note": "Its form relaxes to another structure in HSE06.", "r²SCAN": 4.3, "LAK": 4.33, "HSE06": 4.36}, {"member": "cell 5, site 157, O 76 (InGa)", "r²SCAN": 4.98, "LAK": 5.23, "HSE06": 5.11}, {"member": "cell 6, site 87, O 79 (InZn)", "r²SCAN": 6.36, "LAK": 6.4, "HSE06": 6.47}, {"member": "cell 7, site 105, O 154 (InZn)", "note": "Its form leaves a lasting rearrangement of the film. Its form relaxes to another structure in HSE06.", "r²SCAN": 6.44, "LAK": 6.37, "HSE06": 6.57}], "agreement": {"margin": 0.02, "all methods": {"on_each_member's_sign": {"agree": 7, "disagree": 0}, "on_each_pair's_order": {"agree": 19, "disagree": 1, "too_close_to_tell": 1}}, "LAK against r²SCAN": {"on_each_member's_sign": {"agree": 7, "disagree": 0}, "on_each_pair's_order": {"agree": 19, "disagree": 1, "too_close_to_tell": 1}, "mean_difference": 0.139, "mean_absolute_difference_as_percent_of_the_mean_size": 3.2, "mean_absolute_difference_in_changes_between_members_as_percent_of_their_mean_size": 13.3}, "HSE06 against r²SCAN": {"on_each_member's_sign": {"agree": 7, "disagree": 0}, "on_each_pair's_order": {"agree": 20, "disagree": 0, "too_close_to_tell": 1}, "mean_difference": 0.0943, "mean_absolute_difference_as_percent_of_the_mean_size": 1.9, "mean_absolute_difference_in_changes_between_members_as_percent_of_their_mean_size": 3.3}}}, {"quantity": "the size of ⁶⁷Zn's C_Q at the nearest metal to an H on metal at charge 0, in MHz", "methods_and_checks": ["Plane-wave PAW DFT in VASP 6.6.1, with the potentials In_d, Ga_d_GW, Zn, O and H, at 450 eV, in a periodic amorphous cell of about 72 metal atoms, made self-consistent at the one k-point (¼, ¼, ¼). Each run begins with a rough one in PBEsol, which in a charged cell gives a BRMIX warning, as it starts from neutral atoms. Every run is a single point at a structure that r²SCAN relaxed in our DFT code, in a cell that a learned potential had quenched. A defect's structure is a minimum from a search about one site. It needn't be the lowest there, nor its charge the stable one. The cell has one defect for about 100 O, and a uniform background cancels any charge. Its O are matched to the perfect film's by the least movement, which also names any vacant site, and a distance from the defect is from the nearest of that site and its H. r²SCAN and LAK are meta-GGAs, and HSE06 is a screened hybrid. A quadrupole coupling, as NMR sees it, is C_Q = eQV_zz/h, where V_zz is the largest principal value in size of the electric field gradient at the nucleus, with the atoms at rest and no spin. η is that tensor's asymmetry, from 0 to 1, and near 1 the sign of C_Q means little. Q is 2.85783 for ²H, −25.58 for ¹⁷O, 772 for ¹¹⁵In, 107 for ⁷¹Ga and 122 for ⁶⁷Zn, in mb (Pyykkö, Mol. Phys. 116, 1328, 2018), the last good to 8%. The cores are frozen, so their polarisation is left out. The atoms described are any H, any hydroxyl's O, the nearest metal to any H on metal and, where electrons are trapped, the nearby metal or pair of metals whose spheres gain most s electrons in r²SCAN. Beside an H, those must also match the metals that hold the electrons in our DFT code. If that leaves no O or no metal, the most changed one is added, which is that within 4 Å whose 1s level the defect moves most, up or down. In, Ga and Zn count as bonded to O within 2.65, 2.35 and 2.5 Å, and to H within 2.45, 2.2 and 2.25, and H to O within 1.3. Against PySCF's r²SCAN with all electrons in 11 small molecules, the gradients at In, Ga and Zn were on average 10 to 12% too small with the usual potentials, and 2 to 4% with semicore ones, which free the next s and p shells. With either they were about 4% too small at O, and 3% too large at H. In four cells of amorphous InGaZnO₄, semicore potentials raised In's by 10%, Ga's by 9% and Zn's by 4%. No value here is corrected for that. In five defects' cells with the usual potentials, a cutoff of 600 eV or four k-points moved an element's in r²SCAN by under 1% on average. No larger cell was tried, and no second code has repeated a film. Against seven measured couplings of Zn, Ga and O in crystalline oxides and hydroxides, r²SCAN's median miss was 20%, which misses our bar of 15%, LAK's 20% and HSE06's 18%. r²SCAN's were 20 to 26% too small at three Ga, 43% at the one Zn, and up to 17% too large at three O. With semicore potentials, which we tried afterwards, its median miss was 18%. We found none at In or H, or in a film."], "members": [{"member": "cell 1, site 81, Zn 48 (3 O and 1 H)", "note": "Its form leaves a lasting rearrangement of the film.", "r²SCAN": 26.7, "LAK": 27.3, "HSE06": 27.1}, {"member": "cell 2, site 93, Zn 44 (3 O and 1 H)", "note": "Its form leaves a lasting rearrangement of the film.", "r²SCAN": 30.5, "LAK": 31.1, "HSE06": 31.1}, {"member": "cell 6, site 87, Zn 46 (3 O and 1 H)", "r²SCAN": 23.4, "LAK": 23.8, "HSE06": 23.8}, {"member": "cell 7, site 105, Zn 59 (3 O and 1 H)", "note": "Its form leaves a lasting rearrangement of the film.", "r²SCAN": 12.1, "LAK": 12.2, "HSE06": 12.7}], "agreement": {"margin": 0.2, "all methods": {"on_each_member's_sign": {"agree": 4, "disagree": 0}, "on_each_pair's_order": {"agree": 6, "disagree": 0}}, "LAK against r²SCAN": {"on_each_member's_sign": {"agree": 4, "disagree": 0}, "on_each_pair's_order": {"agree": 6, "disagree": 0}, "mean_difference": 0.425, "mean_absolute_difference_as_percent_of_the_mean_size": 1.8, "mean_absolute_difference_in_changes_between_members_as_percent_of_their_mean_size": 2.9}, "HSE06 against r²SCAN": {"on_each_member's_sign": {"agree": 4, "disagree": 0}, "on_each_pair's_order": {"agree": 6, "disagree": 0}, "mean_difference": 0.5, "mean_absolute_difference_as_percent_of_the_mean_size": 2.2, "mean_absolute_difference_in_changes_between_members_as_percent_of_their_mean_size": 1.4}}}, {"quantity": "the size of ⁶⁷Zn's C_Q at the nearest metal to an H on metal at charge +2, in MHz", "methods_and_checks": ["Plane-wave PAW DFT in VASP 6.6.1, with the potentials In_d, Ga_d_GW, Zn, O and H, at 450 eV, in a periodic amorphous cell of about 72 metal atoms, made self-consistent at the one k-point (¼, ¼, ¼). Each run begins with a rough one in PBEsol, which in a charged cell gives a BRMIX warning, as it starts from neutral atoms. Every run is a single point at a structure that r²SCAN relaxed in our DFT code, in a cell that a learned potential had quenched. A defect's structure is a minimum from a search about one site. It needn't be the lowest there, nor its charge the stable one. The cell has one defect for about 100 O, and a uniform background cancels any charge. Its O are matched to the perfect film's by the least movement, which also names any vacant site, and a distance from the defect is from the nearest of that site and its H. r²SCAN and LAK are meta-GGAs, and HSE06 is a screened hybrid. A quadrupole coupling, as NMR sees it, is C_Q = eQV_zz/h, where V_zz is the largest principal value in size of the electric field gradient at the nucleus, with the atoms at rest and no spin. η is that tensor's asymmetry, from 0 to 1, and near 1 the sign of C_Q means little. Q is 2.85783 for ²H, −25.58 for ¹⁷O, 772 for ¹¹⁵In, 107 for ⁷¹Ga and 122 for ⁶⁷Zn, in mb (Pyykkö, Mol. Phys. 116, 1328, 2018), the last good to 8%. The cores are frozen, so their polarisation is left out. The atoms described are any H, any hydroxyl's O, the nearest metal to any H on metal and, where electrons are trapped, the nearby metal or pair of metals whose spheres gain most s electrons in r²SCAN. Beside an H, those must also match the metals that hold the electrons in our DFT code. If that leaves no O or no metal, the most changed one is added, which is that within 4 Å whose 1s level the defect moves most, up or down. In, Ga and Zn count as bonded to O within 2.65, 2.35 and 2.5 Å, and to H within 2.45, 2.2 and 2.25, and H to O within 1.3. Against PySCF's r²SCAN with all electrons in 11 small molecules, the gradients at In, Ga and Zn were on average 10 to 12% too small with the usual potentials, and 2 to 4% with semicore ones, which free the next s and p shells. With either they were about 4% too small at O, and 3% too large at H. In four cells of amorphous InGaZnO₄, semicore potentials raised In's by 10%, Ga's by 9% and Zn's by 4%. No value here is corrected for that. In five defects' cells with the usual potentials, a cutoff of 600 eV or four k-points moved an element's in r²SCAN by under 1% on average. No larger cell was tried, and no second code has repeated a film. Against seven measured couplings of Zn, Ga and O in crystalline oxides and hydroxides, r²SCAN's median miss was 20%, which misses our bar of 15%, LAK's 20% and HSE06's 18%. r²SCAN's were 20 to 26% too small at three Ga, 43% at the one Zn, and up to 17% too large at three O. With semicore potentials, which we tried afterwards, its median miss was 18%. We found none at In or H, or in a film."], "members": [{"member": "cell 1, site 81, Zn 48 (3 O and 1 H)", "r²SCAN": 21.2, "LAK": 21.7, "HSE06": 21.7}, {"member": "cell 2, site 93, Zn 44 (3 O and 1 H)", "r²SCAN": 19.3, "LAK": 19.7, "HSE06": 20.0}, {"member": "cell 6, site 87, Zn 46 (3 O and 1 H)", "r²SCAN": 23.2, "LAK": 23.4, "HSE06": 24.1}], "agreement": {"margin": 0.2, "all methods": {"on_each_member's_sign": {"agree": 3, "disagree": 0}, "on_each_pair's_order": {"agree": 3, "disagree": 0}}, "LAK against r²SCAN": {"on_each_member's_sign": {"agree": 3, "disagree": 0}, "on_each_pair's_order": {"agree": 3, "disagree": 0}, "mean_difference": 0.367, "mean_absolute_difference_as_percent_of_the_mean_size": 1.7, "mean_absolute_difference_in_changes_between_members_as_percent_of_their_mean_size": 7.7}, "HSE06 against r²SCAN": {"on_each_member's_sign": {"agree": 3, "disagree": 0}, "on_each_pair's_order": {"agree": 3, "disagree": 0}, "mean_difference": 0.7, "mean_absolute_difference_as_percent_of_the_mean_size": 3.3, "mean_absolute_difference_in_changes_between_members_as_percent_of_their_mean_size": 10.3}}}, {"quantity": "the size of ⁷¹Ga's C_Q at the nearest metal to an H on metal at charge 0, in MHz", "methods_and_checks": ["Plane-wave PAW DFT in VASP 6.6.1, with the potentials In_d, Ga_d_GW, Zn, O and H, at 450 eV, in a periodic amorphous cell of about 72 metal atoms, made self-consistent at the one k-point (¼, ¼, ¼). Each run begins with a rough one in PBEsol, which in a charged cell gives a BRMIX warning, as it starts from neutral atoms. Every run is a single point at a structure that r²SCAN relaxed in our DFT code, in a cell that a learned potential had quenched. A defect's structure is a minimum from a search about one site. It needn't be the lowest there, nor its charge the stable one. The cell has one defect for about 100 O, and a uniform background cancels any charge. Its O are matched to the perfect film's by the least movement, which also names any vacant site, and a distance from the defect is from the nearest of that site and its H. r²SCAN and LAK are meta-GGAs, and HSE06 is a screened hybrid. A quadrupole coupling, as NMR sees it, is C_Q = eQV_zz/h, where V_zz is the largest principal value in size of the electric field gradient at the nucleus, with the atoms at rest and no spin. η is that tensor's asymmetry, from 0 to 1, and near 1 the sign of C_Q means little. Q is 2.85783 for ²H, −25.58 for ¹⁷O, 772 for ¹¹⁵In, 107 for ⁷¹Ga and 122 for ⁶⁷Zn, in mb (Pyykkö, Mol. Phys. 116, 1328, 2018), the last good to 8%. The cores are frozen, so their polarisation is left out. The atoms described are any H, any hydroxyl's O, the nearest metal to any H on metal and, where electrons are trapped, the nearby metal or pair of metals whose spheres gain most s electrons in r²SCAN. Beside an H, those must also match the metals that hold the electrons in our DFT code. If that leaves no O or no metal, the most changed one is added, which is that within 4 Å whose 1s level the defect moves most, up or down. In, Ga and Zn count as bonded to O within 2.65, 2.35 and 2.5 Å, and to H within 2.45, 2.2 and 2.25, and H to O within 1.3. Against PySCF's r²SCAN with all electrons in 11 small molecules, the gradients at In, Ga and Zn were on average 10 to 12% too small with the usual potentials, and 2 to 4% with semicore ones, which free the next s and p shells. With either they were about 4% too small at O, and 3% too large at H. In four cells of amorphous InGaZnO₄, semicore potentials raised In's by 10%, Ga's by 9% and Zn's by 4%. No value here is corrected for that. In five defects' cells with the usual potentials, a cutoff of 600 eV or four k-points moved an element's in r²SCAN by under 1% on average. No larger cell was tried, and no second code has repeated a film. Against seven measured couplings of Zn, Ga and O in crystalline oxides and hydroxides, r²SCAN's median miss was 20%, which misses our bar of 15%, LAK's 20% and HSE06's 18%. r²SCAN's were 20 to 26% too small at three Ga, 43% at the one Zn, and up to 17% too large at three O. With semicore potentials, which we tried afterwards, its median miss was 18%. We found none at In or H, or in a film."], "members": [{"member": "cell 2, site 93, Ga 28 (4 O and 1 H)", "note": "Its form leaves a lasting rearrangement of the film.", "r²SCAN": 20.8, "LAK": 21.1, "HSE06": 21.2}, {"member": "cell 3, site 116, Ga 41 (3 O and 1 H)", "r²SCAN": 24.5, "LAK": 24.3, "HSE06": 24.9}, {"member": "cell 5, site 157, Ga 32 (3 O and 1 H)", "r²SCAN": 9.8, "LAK": 9.7, "HSE06": 10.2}], "agreement": {"margin": 0.2, "all methods": {"on_each_member's_sign": {"agree": 3, "disagree": 0}, "on_each_pair's_order": {"agree": 3, "disagree": 0}}, "LAK against r²SCAN": {"on_each_member's_sign": {"agree": 3, "disagree": 0}, "on_each_pair's_order": {"agree": 3, "disagree": 0}, "mean_difference": 0.0, "mean_absolute_difference_as_percent_of_the_mean_size": 1.1, "mean_absolute_difference_in_changes_between_members_as_percent_of_their_mean_size": 3.4}, "HSE06 against r²SCAN": {"on_each_member's_sign": {"agree": 3, "disagree": 0}, "on_each_pair's_order": {"agree": 3, "disagree": 0}, "mean_difference": 0.4, "mean_absolute_difference_as_percent_of_the_mean_size": 2.2, "mean_absolute_difference_in_changes_between_members_as_percent_of_their_mean_size": 0.0}}}, {"quantity": "the size of ⁷¹Ga's C_Q at the nearest metal to an H on metal at charge +2, in MHz", "methods_and_checks": ["Plane-wave PAW DFT in VASP 6.6.1, with the potentials In_d, Ga_d_GW, Zn, O and H, at 450 eV, in a periodic amorphous cell of about 72 metal atoms, made self-consistent at the one k-point (¼, ¼, ¼). Each run begins with a rough one in PBEsol, which in a charged cell gives a BRMIX warning, as it starts from neutral atoms. Every run is a single point at a structure that r²SCAN relaxed in our DFT code, in a cell that a learned potential had quenched. A defect's structure is a minimum from a search about one site. It needn't be the lowest there, nor its charge the stable one. The cell has one defect for about 100 O, and a uniform background cancels any charge. Its O are matched to the perfect film's by the least movement, which also names any vacant site, and a distance from the defect is from the nearest of that site and its H. r²SCAN and LAK are meta-GGAs, and HSE06 is a screened hybrid. A quadrupole coupling, as NMR sees it, is C_Q = eQV_zz/h, where V_zz is the largest principal value in size of the electric field gradient at the nucleus, with the atoms at rest and no spin. η is that tensor's asymmetry, from 0 to 1, and near 1 the sign of C_Q means little. Q is 2.85783 for ²H, −25.58 for ¹⁷O, 772 for ¹¹⁵In, 107 for ⁷¹Ga and 122 for ⁶⁷Zn, in mb (Pyykkö, Mol. Phys. 116, 1328, 2018), the last good to 8%. The cores are frozen, so their polarisation is left out. The atoms described are any H, any hydroxyl's O, the nearest metal to any H on metal and, where electrons are trapped, the nearby metal or pair of metals whose spheres gain most s electrons in r²SCAN. Beside an H, those must also match the metals that hold the electrons in our DFT code. If that leaves no O or no metal, the most changed one is added, which is that within 4 Å whose 1s level the defect moves most, up or down. In, Ga and Zn count as bonded to O within 2.65, 2.35 and 2.5 Å, and to H within 2.45, 2.2 and 2.25, and H to O within 1.3. Against PySCF's r²SCAN with all electrons in 11 small molecules, the gradients at In, Ga and Zn were on average 10 to 12% too small with the usual potentials, and 2 to 4% with semicore ones, which free the next s and p shells. With either they were about 4% too small at O, and 3% too large at H. In four cells of amorphous InGaZnO₄, semicore potentials raised In's by 10%, Ga's by 9% and Zn's by 4%. No value here is corrected for that. In five defects' cells with the usual potentials, a cutoff of 600 eV or four k-points moved an element's in r²SCAN by under 1% on average. No larger cell was tried, and no second code has repeated a film. Against seven measured couplings of Zn, Ga and O in crystalline oxides and hydroxides, r²SCAN's median miss was 20%, which misses our bar of 15%, LAK's 20% and HSE06's 18%. r²SCAN's were 20 to 26% too small at three Ga, 43% at the one Zn, and up to 17% too large at three O. With semicore potentials, which we tried afterwards, its median miss was 18%. We found none at In or H, or in a film."], "members": [{"member": "cell 3, site 116, Ga 41 (3 O and 1 H)", "r²SCAN": 15.9, "LAK": 15.8, "HSE06": 16.1}, {"member": "cell 5, site 157, Ga 32 (3 O and 1 H)", "r²SCAN": 23.2, "LAK": 23.2, "HSE06": 24.0}], "agreement": {"margin": 0.2, "all methods": {"on_each_member's_sign": {"agree": 2, "disagree": 0}, "on_each_pair's_order": {"agree": 1, "disagree": 0}}, "LAK against r²SCAN": {"on_each_member's_sign": {"agree": 2, "disagree": 0}, "on_each_pair's_order": {"agree": 1, "disagree": 0}, "mean_difference": -0.05, "mean_absolute_difference_as_percent_of_the_mean_size": 0.3, "mean_absolute_difference_in_changes_between_members_as_percent_of_their_mean_size": 1.4}, "HSE06 against r²SCAN": {"on_each_member's_sign": {"agree": 2, "disagree": 0}, "on_each_pair's_order": {"agree": 1, "disagree": 0}, "mean_difference": 0.5, "mean_absolute_difference_as_percent_of_the_mean_size": 2.6, "mean_absolute_difference_in_changes_between_members_as_percent_of_their_mean_size": 8.2}}}, {"quantity": "the size of ¹¹⁵In's C_Q at the nearest metal to an H on metal at charge +2, in MHz", "methods_and_checks": ["Plane-wave PAW DFT in VASP 6.6.1, with the potentials In_d, Ga_d_GW, Zn, O and H, at 450 eV, in a periodic amorphous cell of about 72 metal atoms, made self-consistent at the one k-point (¼, ¼, ¼). Each run begins with a rough one in PBEsol, which in a charged cell gives a BRMIX warning, as it starts from neutral atoms. Every run is a single point at a structure that r²SCAN relaxed in our DFT code, in a cell that a learned potential had quenched. A defect's structure is a minimum from a search about one site. It needn't be the lowest there, nor its charge the stable one. The cell has one defect for about 100 O, and a uniform background cancels any charge. Its O are matched to the perfect film's by the least movement, which also names any vacant site, and a distance from the defect is from the nearest of that site and its H. r²SCAN and LAK are meta-GGAs, and HSE06 is a screened hybrid. A quadrupole coupling, as NMR sees it, is C_Q = eQV_zz/h, where V_zz is the largest principal value in size of the electric field gradient at the nucleus, with the atoms at rest and no spin. η is that tensor's asymmetry, from 0 to 1, and near 1 the sign of C_Q means little. Q is 2.85783 for ²H, −25.58 for ¹⁷O, 772 for ¹¹⁵In, 107 for ⁷¹Ga and 122 for ⁶⁷Zn, in mb (Pyykkö, Mol. Phys. 116, 1328, 2018), the last good to 8%. The cores are frozen, so their polarisation is left out. The atoms described are any H, any hydroxyl's O, the nearest metal to any H on metal and, where electrons are trapped, the nearby metal or pair of metals whose spheres gain most s electrons in r²SCAN. Beside an H, those must also match the metals that hold the electrons in our DFT code. If that leaves no O or no metal, the most changed one is added, which is that within 4 Å whose 1s level the defect moves most, up or down. In, Ga and Zn count as bonded to O within 2.65, 2.35 and 2.5 Å, and to H within 2.45, 2.2 and 2.25, and H to O within 1.3. Against PySCF's r²SCAN with all electrons in 11 small molecules, the gradients at In, Ga and Zn were on average 10 to 12% too small with the usual potentials, and 2 to 4% with semicore ones, which free the next s and p shells. With either they were about 4% too small at O, and 3% too large at H. In four cells of amorphous InGaZnO₄, semicore potentials raised In's by 10%, Ga's by 9% and Zn's by 4%. No value here is corrected for that. In five defects' cells with the usual potentials, a cutoff of 600 eV or four k-points moved an element's in r²SCAN by under 1% on average. No larger cell was tried, and no second code has repeated a film. Against seven measured couplings of Zn, Ga and O in crystalline oxides and hydroxides, r²SCAN's median miss was 20%, which misses our bar of 15%, LAK's 20% and HSE06's 18%. r²SCAN's were 20 to 26% too small at three Ga, 43% at the one Zn, and up to 17% too large at three O. With semicore potentials, which we tried afterwards, its median miss was 18%. We found none at In or H, or in a film."], "members": [{"member": "cell 4, site 117, In 18 (5 O and 1 H)", "note": "Its form relaxes to another structure in HSE06.", "r²SCAN": 215.0, "LAK": 214.0, "HSE06": 226.0}, {"member": "cell 7, site 105, In 3 (5 O and 1 H)", "note": "Its form leaves a lasting rearrangement of the film. Its form relaxes to another structure in HSE06.", "r²SCAN": 390.0, "LAK": 385.0, "HSE06": 408.0}], "agreement": {"margin": 2.0, "all methods": {"on_each_member's_sign": {"agree": 2, "disagree": 0}, "on_each_pair's_order": {"agree": 1, "disagree": 0}}, "LAK against r²SCAN": {"on_each_member's_sign": {"agree": 2, "disagree": 0}, "on_each_pair's_order": {"agree": 1, "disagree": 0}, "mean_difference": -3.0, "mean_absolute_difference_as_percent_of_the_mean_size": 1.0, "mean_absolute_difference_in_changes_between_members_as_percent_of_their_mean_size": 2.3}, "HSE06 against r²SCAN": {"on_each_member's_sign": {"agree": 2, "disagree": 0}, "on_each_pair's_order": {"agree": 1, "disagree": 0}, "mean_difference": 14.5, "mean_absolute_difference_as_percent_of_the_mean_size": 4.8, "mean_absolute_difference_in_changes_between_members_as_percent_of_their_mean_size": 4.0}}}]}